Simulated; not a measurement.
{"reaction": "BiMe2(NEt2) → BiMe2 + NEt2", "what": "Loss of NEt2 from (diethylamido)dimethylbismuth as a radical, in the gas", "ligands": {"Me": "methyl", "NEt2": "diethylamido"}, "about": "Each species is calculated as one uncharged molecule in vacuum, in its lowest form found, whatever its form in a real solid, liquid or vapour. Molecules are chosen to fill series, and some have never been made.", "series": ["Loss of NEt2 from MMe2(NEt2) as a radical, in the gas", "Loss of X from BiMe2X as a radical, in the gas", "Loss of NEt2 from Bi(NEt2)Z2 as a radical, in the gas"], "method": {"program": "The DFT code, in Gaussian basis sets, with all electrons and scalar relativity (X2C).", "structures": "Shapes, conformers and spins were searched with the learned potential OrbMol-v2. The lowest few of each spin were then relaxed in PBE0-D3(BJ), which also gave the harmonic vibrations. That used x2c-TZVPPall on C and H, and the energies' basis on other atoms.", "energies": "Single points on those structures, each with a search for lower electronic states, in x2c-TZVPPall (quadruple zeta from K on) with added diffuse functions, and with no counterpoise correction. Open shells are unrestricted, and so is a singlet where that lowers it. Each species has the spin that is lowest in ωB97M-V, which is the main method. ωB97M(2) is a double hybrid.", "CCSD(T)": "On restricted Hartree–Fock orbitals, in x2c-TZVPPall, plus MP2's change on going to x2c-QZVPPall with added diffuse functions. Hf to Hg instead have cc-pwCVTZ-PP and cc-pwCVQZ-PP, with core potentials. The valence is correlated, with any shells just under it, and the rest is frozen. It isn't extrapolated to a complete basis.", "thermal_terms": "An ideal gas at 1 bar, of rigid rotors with PBE0-D3(BJ)'s unscaled harmonic vibrations. The entropy of modes under about 100 cm⁻¹ is damped by Grimme's formula. Only one conformer counts, so entropies and free energies of floppy molecules are rough. All the methods share these terms, and the spin–orbit shift.", "charges_and_bond_orders": "Intrinsic charges and spin populations come from the DFT code's own form of intrinsic atomic orbitals, and bond orders are Wiberg–Mayer indices in similar orbitals.", "spin_orbit_coupling": "Its shift is that of self-consistent two-component PBE0, in a triple-zeta basis with spin–orbit core potentials on heavy atoms. A light degenerate radical has its first-order lowering instead, and a free F, Cl or Br atom has its hydride's shift plus that lowering (an atom's from the DFT code's built-in PBE atom)."}, "check_against_measurements": "This reaction counts as unchecked, as the check had too few cases like it. On 36 measured main-group bond enthalpies (nearly all to H, halogens or alkyls, and none of them to Ga or In), ωB97M-V is off by a mean of 10 kJ/mol (3.1%), and passes the marks that were set beforehand.", "check_of_the_search": "Of 139 random reactions that were searched again, with 2.5 times the effort and other random starts, 0 of 263 species and 2 of 32 saddles came out over 4 kJ/mol lower. The largest fall in a barrier was 41 kJ/mol (13%). The reaction enthalpies moved by a mean of 0.1 kJ/mol (0.04%). That leaves out 1 whose repeat hadn't ended.", "products_less_reactants": {"enthalpy_at_298_K_kJ_per_mol": {"ωB97M-V": 170.1, "PBE0-D3(BJ)": 164.1, "r²SCAN-D4": 153.8, "ωB97M(2)": 182.7, "CCSD(T)": 183.4}, "agreement": "The 5 values agree on its sign. They span 30 kJ/mol, or 17% of ωB97M-V's.", "its_parts_kJ_per_mol": {"ωB97M-V electronic energy": 189.7, "spin–orbit shift": -8.9, "PBE0-D3(BJ) zero-point energy": -12.7, "heating to 298 K": 2.0}, "PBE0-D3(BJ)_entropy_at_298_K_J_per_mol_K": 191, "ωB97M-V_Gibbs_energy_at_1_bar_kJ_per_mol": {"298 K": 113, "500 K": 75, "700 K": 37}, "D3(BJ)_dispersion's_part_of_PBE0's_value_kJ_per_mol": 23.7}, "the_broken_bond_in_PBE0-D3(BJ)": {"ligand": "NEt2", "distances_Å": {"Bi–N": 2.179}, "bond_order": 0.8, "relaxed_force_constant_N_per_m": 192, "ligand's_intrinsic_charge_e": -0.35, "ligand's_Bader_charge_e": -0.48, "electronic_energy_to_part_the_unrelaxed_fragments_kJ_per_mol": 196, "their_relaxation_afterwards_kJ_per_mol": {"the rest": -1, "the ligand": -13}}, "ceilings_on_the_rate": {"method": "A rough ceiling, as no path was searched: the equilibrium constant, times the rate at which the two products would rejoin if every collision of hard spheres 5 Å across did so, and at most kT/h. A barrier to rejoining, a change of spin or the need to line up makes the real rate lower, perhaps by powers of ten. It's the forward rate alone, in the high-pressure limit, so a small molecule at a reactor's pressure can be far slower, and a surface far faster. The rates aren't checked against measurements, and an error of 10 kJ/mol changes one 8-fold at 300 °C. The methods share their entropies, whose error can be tenfold too, and isn't in the spread.", "200 °C": {"log10_of_the_rate_per_s": {"ωB97M-V": 0.9, "PBE0-D3(BJ)": 1.6, "r²SCAN-D4": 2.7, "ωB97M(2)": -0.5, "CCSD(T)": -0.5}, "spread_across_methods_in_powers_of_ten": 3.3, "in_ωB97M-V": {"set_by": "the products' parting", "ΔH_kJ_per_mol": 168, "log10_of_the_prefactor_of_exp(−ΔH/RT)_per_s": 19.5}}, "300 °C": {"log10_of_the_rate_per_s": {"ωB97M-V": 4.1, "PBE0-D3(BJ)": 4.7, "r²SCAN-D4": 5.6, "ωB97M(2)": 3.0, "CCSD(T)": 2.9}, "spread_across_methods_in_powers_of_ten": 2.7, "in_ωB97M-V": {"set_by": "the products' parting", "ΔH_kJ_per_mol": 167, "log10_of_the_prefactor_of_exp(−ΔH/RT)_per_s": 19.4}}, "400 °C": {"log10_of_the_rate_per_s": {"ωB97M-V": 6.4, "PBE0-D3(BJ)": 6.8, "r²SCAN-D4": 7.6, "ωB97M(2)": 5.4, "CCSD(T)": 5.3}, "spread_across_methods_in_powers_of_ten": 2.3, "in_ωB97M-V": {"set_by": "the products' parting", "ΔH_kJ_per_mol": 166, "log10_of_the_prefactor_of_exp(−ΔH/RT)_per_s": 19.2}}}, "species": [{"species": "BiMe2(NEt2)", "name": "(diethylamido)dimethylbismuth", "formula": "C6H16BiN", "spin": "singlet", "starts_relaxed": {"by the learned potential": 36, "by DFT, until clearly higher": 3}, "in_PBE0-D3(BJ)": {"bonds_to_the_centre": [{"ligand": "Me", "count": 2, "distances_Å": {"Bi–C": 2.245}, "bond_order": 0.94, "relaxed_force_constant_N_per_m": 182, "ligand's_intrinsic_charge_e": -0.24}, {"ligand": "NEt2", "count": 1, "distances_Å": {"Bi–N": 2.179}, "bond_order": 0.8, "relaxed_force_constant_N_per_m": 192, "ligand's_intrinsic_charge_e": -0.35}], "angles_degrees": {"C–Bi–C": [91], "C–Bi–N": [93, 94]}, "centre's_charge_e": {"intrinsic": 0.82, "Bader": 1.1}, "dipole_moment_D": 0.8, "highest_filled_level_eV": -5.56, "orbital_gap_eV": 5.19, "zero_point_energy_kJ_per_mol": 551.4, "entropy_at_298_K_J_per_mol_K": 478, "strongest_harmonic_infrared_bands_[cm⁻¹,km/mol]": [[482, 42], [1212, 45], [2930, 98], [2992, 112], [3106, 95]], "atoms_Å": "Bi 0.000 0.000 0.000; C 0.127 -2.176 -0.537; H -0.651 -2.411 -1.264; H 1.113 -2.336 -0.971; H 0.004 -2.798 0.348; C 0.147 0.598 -2.158; H 0.989 0.075 -2.610; H 0.275 1.674 -2.256; H -0.778 0.297 -2.650; C 2.332 2.701 0.273; C 2.759 1.339 -0.268; N 2.146 0.171 0.333; C 2.533 -0.002 1.719; C 2.146 -1.362 2.263; H 1.261 2.868 0.122; H 2.865 3.505 -0.239; H 2.536 2.795 1.341; H 3.847 1.239 -0.143; H 2.578 1.311 -1.345; H 2.135 0.776 2.394; H 3.627 0.098 1.766; H 1.060 -1.481 2.329; H 2.541 -1.497 3.272; H 2.532 -2.157 1.624"}}, {"species": "BiMe2", "name": "dimethylbismuth", "formula": "C2H6Bi", "spin": "doublet", "⟨S²⟩_in_ωB97M-V": 0.753, "starts_relaxed": {"by the learned potential": 16, "by DFT, until clearly higher": 1}, "in_PBE0-D3(BJ)": {"bonds_to_the_centre": [{"ligand": "Me", "count": 2, "distances_Å": {"Bi–C": 2.253}, "bond_order": 0.97, "relaxed_force_constant_N_per_m": 180, "ligand's_intrinsic_charge_e": -0.23}], "angles_degrees": {"C–Bi–C": [92]}, "centre's_charge_e": {"intrinsic": 0.46, "Bader": 0.62}, "centre's_intrinsic_spin_population": 1.03, "dipole_moment_D": 0.12, "highest_filled_level_eV": -5.34, "orbital_gap_eV": 3.03, "zero_point_energy_kJ_per_mol": 186.1, "entropy_at_298_K_J_per_mol_K": 333, "strongest_harmonic_infrared_bands_[cm⁻¹,km/mol]": [[478, 44], [803, 18], [1453, 11], [3060, 27], [3169, 14]], "atoms_Å": "Bi 0.000 0.000 0.000; C 0.480 -0.952 -1.985; H -0.381 -0.852 -2.646; H 0.712 -2.006 -1.841; H 1.336 -0.442 -2.425; C -0.292 2.024 -0.948; H -1.078 1.960 -1.699; H 0.639 2.332 -1.423; H -0.571 2.747 -0.183"}}, {"species": "NEt2", "name": "diethylaminyl radical", "formula": "C4H10N", "smiles": "CC[N]CC", "spin": "doublet", "⟨S²⟩_in_ωB97M-V": 0.754}], "run_times": ["search over shapes, conformers and spins, with the learned potential OrbMol-v2, 3 runs (9 to 24 atoms): 22 to 294 s each on 4 vCPUs (AMD EPYC).", "PBE0-D3(BJ) relaxations and vibrations, in the DFT code (24 atoms): 580 s on 8 vCPUs (AMD EPYC).", "single points in four functionals, with PBE0's charges and bond orders, in the DFT code (24 atoms): 165 s on 8 vCPUs (AMD EPYC).", "PBE0-D3(BJ) relaxations and vibrations, in the DFT code, 2 runs (9 to 15 atoms): 48 to 160 s each on 4 vCPUs (AMD EPYC).", "single points in four functionals, with PBE0's charges and bond orders, in the DFT code, 2 runs (9 to 15 atoms): 63 to 64 s each on 4 vCPUs (AMD EPYC).", "PBE0 single points without and with spin–orbit coupling, in the DFT code (24 atoms): 20 s on 8 vCPUs (AMD EPYC).", "CCSD(T) in a triple-zeta basis, and MP2 in a quadruple-zeta one, in the DFT code (24 atoms): 519 s on 32 vCPUs (AMD EPYC).", "PBE0 single points without and with spin–orbit coupling, in the DFT code, 2 runs (9 to 15 atoms): 11 to 57 s each on 4 vCPUs (AMD EPYC).", "CCSD(T) in a triple-zeta basis, and MP2 in a quadruple-zeta one, in the DFT code, 2 runs (9 to 15 atoms): 61 to 129 s each on 16 vCPUs (AMD EPYC).", "PBE0-D3(BJ) single points of the two unrelaxed fragments, in the DFT code (9 atoms): 8 s on 8 vCPUs (AMD EPYC)."]}